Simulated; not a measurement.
{"formula": "Bi2CuScS5", "space_group": "Cmc2_1", "property": "refractive index and optical absorption", "method": {"name": "r²SCAN with spin–orbit coupling, by independent particles, with the shift that would give HSE06's gap without the coupling, and without excitons, local fields or phonons", "program": "dft", "known_error": "In our tests it missed 15 measured gaps of compounds of Tl, Pb or Bi by 0.4 eV on average, mostly too low, and eight refractive indices were 4% too high."}, "notes": ["Each transition is smeared by 0.1 eV, which limits how well an onset is placed.", "The remaining notes are on the crystal's structure and ground state.", "r²SCAN puts Cu's and Ag's filled d levels too high, so such a compound's gap is typically 0.6 to 1.1 eV too narrow, and can close.", "With spin–orbit coupling a gap in r²SCAN is usually too narrow, so it needn't be nearer the real one than the gap without."], "caution": "Some of these results are doubtful; see the notes after them.", "structure": {"cell": {"a": 3.858, "b": 18.015, "c": 11.898}, "sites": [["Bi", "4a", 0, 0.092, 0], ["Bi", "4a", 0, 0.1474, 0.4049], ["Cu", "4a", 0, 0.4264, 0.1854], ["Sc", "4a", 0, 0.1989, 0.7363], ["S", "4a", 0, 0.0593, 0.7858], ["S", "4a", 0, 0.2911, 0.389], ["S", "4a", 0, 0.3099, 0.0961], ["S", "4a", 0, 0.3462, 0.7497], ["S", "4a", 0, 0.4934, 0.0234]], "relaxed_in": "r²SCAN", "starting_structure": "a calculated one from the Alexandria database"}, "values": {"refractive_index_at_long_wavelengths": 3.1, "electronic_permittivity": 9.59, "refractive_index_at_589_nm": 3.65, "refractive_index_at_589_nm_by_polarisation": {"along a": 3.74, "along b": 3.57, "along c": 3.64}, "birefringence_at_long_wavelengths": 0.176, "birefringence_at_589_nm": 0.164, "abbe_number": null, "onset_of_direct_absorption_at_1_per_μm_eV": 1.56, "onset_above_band_gap_eV": 0.21, "onset_of_direct_absorption_at_10_per_μm_eV": 2.25, "direct_absorption_at_589_nm_per_μm": 7.7, "efficiency_of_an_ideal_solar_cell_0.5_μm_thick_by_direct_absorption_percent": 27.4}, "ground_state": {"method": "r²SCAN", "program": "dft", "energy_above_hull_meV_per_atom": 21, "magnetic_order": "none"}, "notes_on_the_results": {"notes": ["Every transition is moved up by 0.61 eV, which without the coupling would make the least direct gap 1.68 eV, as in HSE06. The coupling narrows r²SCAN's least direct gap by 0.32 eV, to 0.75 eV, which the shift makes 1.36 eV. It narrows r²SCAN's band gap by 0.32 eV, and the same change turns the 1.68 eV in HSE06 into 1.36 eV.", "Some polarisation reaches 1 per μm at 1.52 eV, and at 1.65 eV all of them do, a spread of 0.13 eV. By axis, it is first reached at 1.52 eV along a, 1.65 eV along b and 1.56 eV along c.", "Up to 8 eV, the mean ε₂, smoothed, has a peak of 11 at 3.6 eV.", "Light of 589 nm lies above the direct gap, so the index there is the real part of a complex one, which we haven't tested and which can change fast with the wavelength. The mean index rises by 0.2345 from 656 to 486 nm, for an Abbe number of 11.3, which doesn't count, since the crystal absorbs at or near those wavelengths.", "Sunlight (AM1.5G) offers 34.4 mA/cm² above the band gap of 1.36 eV, of which a film 500 nm thick on a mirror, with no reflection at its front, absorbs 28.2. With only the radiative loss of a perfect absorber with that gap, a film's efficiency would be 27.4%.", "Without the coupling, by the same functional and shift, absorption would reach 1 per μm at 2.05 eV, which is 0.37 eV above its band gap of 1.68 eV; the spread between polarisations would be 0.16 eV; at 589 nm the absorption would be 1.4 per μm and the index 3.45; a film's efficiency would be 17.8%."]}, "run_times": {"this_property": ["r²SCAN single point, 2 runs (18 atoms): 19 s (24 k-points) and 45 s (120 k-points) on 4 vCPUs (AMD EPYC).", "HSE06 single point with band energies (18 atoms, 60 k-points, bands at 4 k-points): 63 s on 32 vCPUs (AMD EPYC).", "r²SCAN+SOC single point with band energies (18 atoms, 24 k-points, with a search for the band edges over many further k-points): 47 s on 16 vCPUs (AMD EPYC).", "r²SCAN+SOC single point with independent-particle optics (18 atoms, 144 k-points, 1,152-point k-mesh for the optics, 174 empty bands): 49 min on 32 vCPUs (AMD EPYC).", "r²SCAN single point with independent-particle optics (18 atoms, 144 k-points, 1,152-point k-mesh for the optics, 87 empty bands): 9.7 min on 16 vCPUs (AMD EPYC).", "r²SCAN single point with independent-particle optics (18 atoms, 81 k-points, 87 empty bands): 18 min on 4 vCPUs (AMD EPYC).", "Together these used 31 vCPU-hours."]}}